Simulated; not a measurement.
{"formula": "LaMo2Ge2C", "space_group": "P4/mmm", "property": "optical response and colour of a metal", "method": {"name": "r²SCAN", "program": "dft", "known_error": "In our tests on 21 metals, its reflectance near 633 nm missed the measured one by 4 percentage points in the median, but by 19 to 28 in copper, TiN and AuAl₂, and in an earlier test by 38 in VN."}, "notes": ["The spectrum is that of independent particles, without local fields or spin–orbit coupling. The free electrons' damping isn't calculated, but taken as 0.1 eV. The transitions between bands are smeared by 0.1 eV, and their lifetimes, which would smooth peaks and dips, are left out.", "A reflectance is a flat surface's at normal incidence, and the colour is that of its mirror reflection in daylight. They and ε are means over polarisations. The film is free-standing and has that mean ε, and the sunlight is AM1.5G. The sphere is far smaller than the wavelength, and a value for a range is a mean over photon energy. The dip is the lowest clear local minimum from 390 to 750 nm, and its place is only rough.", "r²SCAN misplaces the f levels of La, so the transitions from or to them are unreliable.", "The lowest plasmon is taken as the first energy at which ε₁ rises through zero with an ε₂ under 2, or under 5 if that zero is sharp. The strongest peak of energy loss can lie far higher. Over 8 eV ε₁ often grazes zero, so the plasmon can be many eV wide, and another zero could have counted. Its energy hasn't been tested against measurement."], "structure": {"cell": {"a": 4.257, "c": 5.628}, "sites": [["La", "1a", 0, 0, 0], ["Mo", "2e", 0, 0.5, 0.5], ["Ge", "2h", 0.5, 0.5, 0.2231], ["C", "1b", 0, 0, 0.5]], "relaxed_in": "r²SCAN", "starting_structure": "a calculated one from the Alexandria database"}, "values": {"unscreened_plasma_energy_of_free_electrons_eV": 3.62, "least_unscreened_plasma_energy_over_polarisations_eV": 3.31, "polarisation_of_plasmon_and_onset": "across c", "lowest_plasmon_eV": 16.8, "interband_onset_eV": null, "reflectance_percent": {"450 nm": 44, "550 nm": 49, "633 nm": 53, "650 nm": 53}, "permittivity_at_633_nm": {"ε1": 3.5, "ε2": 22}, "dip_in_reflectance": {"wavelength_nm": 480, "reflectance_percent": 41}, "interband_ε2": {"0.5 eV": 26, "0.75 eV": 27, "1 eV": 26, "1.25 eV": 23, "1.5 eV": 24, "2 eV": 21, "3 eV": 20, "5 eV": 10}, "colour_CIELAB": {"L*": 75, "a*": 4, "b*": 5, "C*": 7}, "sunlight_absorbed_by_an_opaque_piece_percent": 48, "daylight_through_a_10_nm_film_percent": 26, "width_of_hyperbolic_range_eV": 0.0, "absorption_of_a_small_sphere_in_water_um2_per_um3": {"400 to 700 nm": 12, "700 to 1350 nm": 4.7}, "mean_interband_ε2_from_800_to_2500_nm": 25}, "ground_state": {"method": "r²SCAN", "program": "dft", "energy_above_hull_meV_per_atom": 11, "magnetic_order": "none"}, "notes_on_the_results": {"notes": ["The free electrons' plasma energy is 3.62 eV (3.8 across c and 3.3 along c). The plasmon is given for light polarised across c, where the crystal conducts best. That polarisation's ε₁ first rises through zero at 0.70 eV, but with an ε₂ of 30 that is too damped to count as a plasmon. The lowest zero that is sharp, or has little loss, is the plasmon at 16.80 eV.", "Up to 8 eV, the mean ε₂ of the transitions between bands has a local peak of 21 at 3.1 eV. For light polarised across c, the ε₂ of the transitions between bands is already over 1 at 0.3 eV, the lowest energy that is looked at, so no onset is given. A clear window, in which it stays under 1 just above the plasmon, is looked for only where the plasmon lies under 5 eV.", "At 633 nm, depending on the polarisation, it reflects 51% across c and 57% along c, a contrast of 6 points.", "Between 0.5 and 5 eV, a small sphere of it in water absorbs with its most prominent peak at 2.40 eV, where its cross-section for each volume is 15 μm² per μm³ and ε is 2.8 + 11i for the polarisation that absorbs most. By 5 eV that cross-section has risen further, to 48. The sphere's plasmon needs ε₁ near −3.5 and a small ε₂.", "From 5.01 eV to 5.74 eV, ε₁ is negative for one polarisation and positive for another, and that is the widest of several such stretches. But to count as hyperbolic it has to be larger in size than ε₂ in both, and no such range is 0.05 eV wide. Within that stretch it comes nearest at 5.32 eV, where ε is 0.80 + 9.5i across c and −2.5 + 10i along c."]}, "run_times": {"this_property": ["r²SCAN single point with independent-particle optics (6 atoms, 588 k-points, 294-point k-mesh for the optics, 90 bands, k·p interpolation between the k-points): 44 s on 4 vCPUs (AMD EPYC)."]}}